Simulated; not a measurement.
{"formula": "Bi", "space_group": "R-3m", "property": "sound speeds, the Debye temperature, and rough estimates of the thermal conductivity", "method": {"name": "Christoffel's equation for sound, starting from the crystal as relaxed in PBE", "program": "dft", "run_in": "PBE", "by_quantity": ["Debye temperature, longitudinal speed of sound, transverse speed of sound: PBE, from the elastic constants"], "in_general": "The elastic constants, from strained cells in the ground state's own method, give the speeds and the Debye temperature. Cahill's model gives the conductivity of a glass, and Slack's formula a rough one for the crystal, with no scattering calculated and the anharmonicity guessed from Poisson's ratio. In our test on 51 measured crystals, with r²SCAN's elastic constants, Slack's was typically off by a factor of 2.6, either way. The ground state's own program gives the stresses. Our own scripts fit the elastic constants to them, and apply the published formulas.", "caveats": ["PBE has no long-range dispersion forces, so any speed that rests on contacts between neutral layers, chains or molecules is unsure."]}, "notes": ["PBE has no long-range dispersion forces, so any speed that rests on contacts between neutral layers, chains or molecules is unsure."], "structure": {"cell": {"a": 4.581, "c": 12.189}, "sites": [["Bi", "6c", 0, 0, 0.2335]], "relaxed_in": "PBE", "starting_structure": "a measured one from the Crystallography Open Database"}, "values": {"longitudinal_sound_speed_of_a_polycrystal_in_km/s": 2.22, "shear_sound_speed_of_a_polycrystal_in_km/s": 1.17, "Debye_mean_of_the_sound_speeds_in_km/s": 1.25, "highest_sound_speed_in_any_direction_in_km/s": 2.73, "lowest_sound_speed_in_any_direction_in_km/s": 0.87, "acoustic_impedance_of_a_polycrystal_in_MRayl": 20.9, "Debye_temperature_from_the_elastic_constants_in_K": 111, "least_lattice_thermal_conductivity_at_300_K_by_Cahill's_model_in_W/(m_K)": 0.23, "lattice_thermal_conductivity_at_300_K_by_Slack's_formula_in_W/(m_K)": null}, "notes_on_the_results": {"notes": ["Sound, from the elastic constants by the DFT code's PBE: in a polycrystal 2.22 km/s lengthwise and 1.17 in shear, from a bulk modulus of 29.1 GPa, a shear modulus of 12.9 GPa and a density of 9.40 g/cm³. Its acoustic impedance is 20.9 MRayl.", "The three waves' speeds in km/s are 2.68, 1.63 and 0.87 along a; 1.74, 1.02 and 1.02 along c. Over all directions they range from 0.87 to 2.73.", "Debye temperature: 111 K, from a mean speed of 1.25 km/s, which is over the single crystal's directions and weights the slowest waves most.", "Cahill's model gives 0.23 W/(m K) at 300 K for the conductivity that its lattice would have as a glass, which is roughly the least that it could have.", "In PBE it is a metal, whose electrons carry and scatter heat, so Slack's estimate is left out."]}, "run_times": {"this_calculation": ["PBE relaxation in a fixed cell for the elastic constants, 4 runs (2 atoms, 18×18×18 k-mesh, 4 steps): 22 to 49 s each on 16 vCPUs, summing to 2.3 min."]}}